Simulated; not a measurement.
{"material": "amorphous SiO₂/largely crystalline HfO₂ with an oxide layer of 75% Ca and 25% In", "family": "dipole layers between amorphous silica and largely crystalline hafnia", "design": {"dopant": "In", "codopant": "Ca", "share": 75}, "added_cations_1e14_per_cm2": {"Ca": 5.44, "In": 1.81}, "method": "Learned potentials made this structure. NEP89 quenched the two films, and PET-MAD relaxed them, and then, with every mass set to 25 u, melted the middle of the stack at 5000 K, held it at 3200 K for 4.5 ps, cooled it to 1400 K in 9 ps and then to 100 K, and relaxed it. r²SCAN at 500 eV (PAW, Γ point, dipole correction) then relaxed it for up to 12 steps, towards 0.12 eV/Å. Atoms tagged 0 stayed where the potentials put them, and those tagged 2 moved as one body. The undoped stacks' and crystalline oxides' values were calculated beforehand in the DFT code, with the same PAW files. A threshold shift is the vacuum step of a blank, which is the same stack with a layer of HfO₂, less this stack's.", "check_against_measurements": "This method missed its check: for six elements, differences between mean shifts were 0.32 V off, where 0.25 was allowed and predicting no change gives 0.44. That supports a large change's direction, and not its size. The other quantities are unchecked. No measured shift was compared for Ca. No measured shift was compared for In.", "limits": "There is no silicon channel, gate metal or fixed charge, and the layer was put at the interface by hand. The potentials have no explicit long-range electrostatics. PET-MAD's energies favour large dipoles more than r²SCAN's do, so it probably exaggerates differences between layers. The slab's free faces can set its gap. The melt's height is fixed by an assumed volume for each oxide, which the added thickness mostly repeats.", "note": "This is one small glass. Its step scatters from glass to glass by 0.6 to 1.2 V, depending on the layer, so only the mean of many is a prediction. A state's shares are as the DFT code divides it among the atoms, and another division would give other shares.", "zero_of_the_shifts": "The blank only adds HfO₂ to HfO₂, which should shift nothing, yet its vacuum step lies 0.26 ± 0.05 V from that of the stack with no layer, for an unknown cause. So the zero of these shifts is unsure by about that much, and those from the blank were mostly more negative than the measured ones.", "threshold_shift_of_all_cells_V": {"mean": -0.703, "standard_error": 0.071, "cells": 127, "mean_from_the_stack_with_no_layer": -0.442}, "r2SCAN": {"vacuum_step_hafnia_less_silica_eV": -0.082, "slab_gap_eV": 2.093, "highest_filled_state_shares": {"Si": 0.0, "O": 0.93, "Hf": 0.03, "In": 0.0, "Ca": 0.03}, "lowest_empty_state_shares": {"Si": 0.04, "O": 0.51, "Hf": 0.0, "In": 0.43, "Ca": 0.01}, "threshold_shift_V": -1.159, "largest_force_left_eV_per_angstrom": 0.111, "dopants": {"Ca": {"effective_coordination_number": 4.8, "oxygen_bond_angstrom": 2.359, "share_of_its_oxygens_on_Si": 0.47, "share_of_its_oxygens_on_Hf": 0.47}, "In": {"effective_coordination_number": 3.7, "oxygen_bond_angstrom": 2.091, "share_of_its_oxygens_on_Si": 0.5, "share_of_its_oxygens_on_Hf": 0.5}}, "Si_O_Si_bridges": 43, "oxygens_on_one_Si": 10, "O_O_bonds": 0}, "structure_from_the_learned_potentials": {"cell_angstrom": [10.5, 10.5, 29.0], "elements": "Si Si O O O O Si Si O Si Si Si O O Si O O O O O Si Si Si O Si Si O O Si Si O Si O O O O O Si Si O O O O O O O O O O O Si O Si O O O Si O O O Si O O O O O O O O Si Si O O O O O Hf Hf Hf O O O Hf O O O O O Hf O Hf O Hf O O O O Hf O O Hf O Hf Hf Hf O O Hf Hf O Hf O O O O O Hf O O O O O Hf Hf Hf O Hf O Hf O O O O O O Hf O O O O O Hf O Hf O In O O In O Ca Ca O O O O Ca O Ca Ca Ca", "tags": "11101110100010000010101010011111000100001110011001001010010111100110010111211111121212222121212112221222111211222212111221212112221111222222112111111111111111111", "positions_angstrom": [[3.452, 0.138, 12.768], [8.035, 1.126, 9.349], [1.791, 5.711, 9.714], [2.651, 1.291, 7.378], [4.931, 10.413, 13.369], [10.09, 7.581, 11.509], [3.993, 6.518, 11.653], [8.625, 1.405, 6.268], [8.516, 1.743, 13.093], [2.862, 2.906, 7.308], [1.826, 6.92, 8.661], [10.411, 3.842, 6.219], [2.768, 6.504, 12.782], [6.499, 3.457, 7.542], [7.624, 4.631, 7.586], [4.256, 3.054, 6.387], [7.015, 5.874, 6.762], [8.949, 10.359, 5.846], [5.426, 6.652, 12.387], [7.37, 8.236, 5.72], [8.477, 7.932, 11.716], [3.783, 0.12, 7.415], [2.718, 4.432, 10.059], [3.461, 9.398, 6.384], [6.64, 5.592, 12.655], [7.291, 8.768, 8.926], [8.755, 1.414, 7.911], [9.14, 0.93, 10.539], [9.388, 1.982, 11.803], [7.73, 3.87, 10.392], [0.484, 1.687, 12.23], [2.427, 6.825, 14.406], [2.096, 7.242, 5.515], [6.136, 8.044, 8.036], [7.091, 1.838, 5.782], [3.228, 1.672, 12.211], [9.135, 4.276, 7.131], [0.604, 6.722, 6.002], [6.324, 7.329, 6.573], [3.176, 3.6, 8.767], [2.403, 10.312, 13.958], [8.392, 9.139, 12.731], [7.187, 2.426, 9.861], [7.843, 4.937, 9.149], [9.776, 2.42, 5.636], [7.618, 8.038, 10.339], [1.717, 8.354, 9.452], [1.421, 3.504, 6.802], [3.222, 7.095, 7.838], [9.168, 3.518, 11.149], [3.409, 7.758, 6.36], [8.639, 8.682, 7.967], [1.23, 4.049, 14.855], [4.869, 7.239, 5.851], [3.958, 7.707, 10.553], [10.0, 7.893, 5.737], [8.78, 8.806, 6.319], [2.877, 9.813, 11.431], [7.026, 10.352, 9.174], [6.724, 4.469, 11.501], [1.888, 2.54, 12.26], [0.696, 0.753, 17.879], [1.777, 3.513, 10.979], [5.224, 0.85, 7.191], [3.758, 9.966, 8.876], [2.006, 3.48, 13.561], [3.947, 5.068, 10.904], [0.204, 5.249, 5.382], [0.657, 6.54, 7.62], [3.102, 9.016, 10.045], [5.748, 2.313, 6.67], [8.06, 6.484, 12.499], [3.64, 5.96, 19.721], [6.135, 2.496, 19.919], [7.895, 2.492, 23.613], [3.224, 0.618, 17.712], [7.492, 5.99, 18.167], [4.82, 4.216, 19.415], [4.765, 7.699, 19.472], [3.606, 9.52, 19.745], [5.989, 0.882, 17.892], [2.645, 5.997, 23.607], [9.92, 7.847, 19.524], [10.337, 2.495, 23.556], [3.596, 2.455, 19.563], [7.897, 5.991, 23.608], [2.638, 9.496, 23.61], [10.291, 7.748, 21.599], [9.042, 7.744, 23.186], [10.296, 4.666, 14.243], [6.455, 9.492, 22.086], [0.94, 2.493, 19.876], [9.042, 0.741, 23.188], [0.959, 6.065, 19.944], [7.568, 4.239, 21.796], [5.954, 7.494, 17.852], [3.241, 7.781, 17.962], [3.789, 0.743, 23.186], [5.041, 0.742, 21.601], [7.57, 0.74, 21.8], [2.139, 9.478, 18.366], [5.042, 7.741, 21.599], [3.789, 7.745, 23.183], [3.791, 4.244, 23.187], [9.889, 0.666, 19.541], [8.905, 9.51, 19.983], [7.932, 6.281, 16.19], [1.205, 5.997, 22.08], [7.103, 9.511, 17.893], [6.167, 5.973, 19.929], [6.455, 5.991, 22.085], [7.569, 7.744, 21.798], [5.041, 4.243, 21.603], [10.292, 0.743, 21.6], [0.927, 9.525, 19.94], [10.338, 5.996, 23.553], [2.08, 2.567, 18.182], [6.449, 9.358, 15.971], [8.071, 2.247, 16.139], [2.319, 7.748, 21.791], [2.32, 0.747, 21.794], [6.109, 9.448, 19.742], [6.454, 2.489, 22.086], [7.433, 2.478, 18.123], [1.202, 9.497, 22.08], [0.983, 2.849, 15.924], [4.735, 0.765, 19.441], [10.333, 9.497, 23.555], [1.206, 2.496, 22.082], [2.644, 2.496, 23.611], [8.507, 7.993, 18.003], [8.928, 6.041, 19.648], [8.87, 2.451, 19.624], [8.648, 4.236, 17.895], [5.08, 9.492, 23.553], [9.042, 4.241, 23.183], [5.086, 2.492, 23.56], [5.088, 5.996, 23.559], [7.89, 9.493, 23.618], [2.32, 4.246, 21.796], [0.724, 7.823, 17.866], [9.979, 4.247, 19.472], [10.292, 4.242, 21.597], [2.178, 5.975, 18.337], [0.887, 7.455, 14.248], [9.888, 1.215, 16.195], [6.168, 4.232, 17.903], [3.614, 7.636, 15.076], [10.44, 6.117, 12.817], [2.11, 5.404, 15.277], [0.315, 9.713, 13.226], [4.144, 9.9, 15.487], [9.756, 9.981, 15.182], [0.87, 4.34, 18.049], [8.539, 0.512, 17.936], [6.486, 5.095, 14.138], [5.883, 7.039, 15.522], [3.324, 4.268, 17.881], [7.29, 0.104, 14.042], [9.69, 7.873, 16.062], [8.204, 4.256, 15.279]]}, "structure_after_r2SCAN": {"cell_angstrom": [10.5, 10.5, 29.0], "elements": "Si Si O O O O Si Si O Si Si Si O O Si O O O O O Si Si Si O Si Si O O Si Si O Si O O O O O Si Si O O O O O O O O O O O Si O Si O O O Si O O O Si O O O O O O O O Si Si O O O O O Hf Hf Hf O O O Hf O O O O O Hf O Hf O Hf O O O O Hf O O Hf O Hf Hf Hf O O Hf Hf O Hf O O O O O Hf O O O O O Hf Hf Hf O Hf O Hf O O O O O O Hf O O O O O Hf O Hf O In O O In O Ca Ca O O O O Ca O Ca Ca Ca", "tags": "11101110100010000010101010011111000100001110011001001010010111100110010111211111121212222121212112221222111211222212111221212112221111222222112111111111111111111", "positions_angstrom": [[3.447, 0.173, 12.652], [8.048, 1.114, 9.346], [1.798, 5.728, 9.717], [2.651, 1.291, 7.378], [4.931, 10.41, 13.188], [10.01, 7.354, 11.188], [3.989, 6.521, 11.578], [8.625, 1.405, 6.268], [8.563, 1.746, 13.013], [2.862, 2.906, 7.308], [1.826, 6.92, 8.661], [10.411, 3.842, 6.219], [2.714, 6.43, 12.634], [6.499, 3.457, 7.542], [7.624, 4.631, 7.586], [4.256, 3.054, 6.387], [7.015, 5.874, 6.762], [8.949, 10.359, 5.846], [5.407, 6.679, 12.334], [7.37, 8.236, 5.72], [8.477, 7.803, 11.611], [3.783, 0.12, 7.415], [2.738, 4.457, 10.045], [3.461, 9.398, 6.384], [6.577, 5.546, 12.569], [7.291, 8.768, 8.926], [8.755, 1.414, 7.911], [9.201, 0.947, 10.486], [9.444, 2.012, 11.744], [7.726, 3.854, 10.365], [0.53, 1.736, 12.163], [2.317, 6.864, 14.226], [2.096, 7.242, 5.515], [6.136, 8.044, 8.036], [7.091, 1.838, 5.782], [3.258, 1.671, 11.981], [9.135, 4.276, 7.131], [0.604, 6.722, 6.002], [6.324, 7.329, 6.573], [3.176, 3.6, 8.767], [2.4, 10.477, 13.862], [8.51, 9.038, 12.596], [7.196, 2.406, 9.845], [7.843, 4.937, 9.149], [9.776, 2.42, 5.636], [7.526, 7.98, 10.302], [1.688, 8.369, 9.404], [1.421, 3.504, 6.802], [3.222, 7.095, 7.838], [9.182, 3.546, 11.099], [3.409, 7.758, 6.36], [8.639, 8.682, 7.967], [1.222, 4.039, 14.686], [4.869, 7.239, 5.851], [3.943, 7.724, 10.499], [10.0, 7.893, 5.737], [8.78, 8.806, 6.319], [2.77, 9.782, 11.398], [7.026, 10.352, 9.174], [6.667, 4.434, 11.409], [1.952, 2.554, 12.206], [0.445, 0.766, 17.53], [1.768, 3.613, 10.998], [5.224, 0.85, 7.191], [3.758, 9.966, 8.876], [2.175, 3.435, 13.534], [4.012, 5.087, 10.804], [0.204, 5.249, 5.382], [0.657, 6.54, 7.62], [3.067, 9.018, 10.017], [5.748, 2.313, 6.67], [8.006, 6.414, 12.446], [3.341, 5.95, 19.331], [5.831, 2.462, 19.509], [7.578, 2.486, 23.219], [2.98, 0.583, 17.33], [7.211, 5.965, 17.801], [4.51, 4.204, 19.026], [4.472, 7.683, 19.084], [3.296, 9.51, 19.371], [5.705, 0.809, 17.477], [2.328, 5.991, 23.212], [9.661, 7.806, 19.13], [10.019, 2.489, 23.161], [3.304, 2.43, 19.18], [7.58, 5.985, 23.214], [2.321, 9.49, 23.216], [9.973, 7.742, 21.205], [8.724, 7.738, 22.791], [10.328, 4.554, 13.933], [6.137, 9.486, 21.691], [0.622, 2.503, 19.496], [8.725, 0.735, 22.793], [0.654, 6.089, 19.551], [7.25, 4.233, 21.402], [5.7, 7.511, 17.484], [2.972, 7.774, 17.591], [3.471, 0.737, 22.792], [4.723, 0.736, 21.207], [7.252, 0.734, 21.405], [1.86, 9.462, 17.98], [4.724, 7.735, 21.204], [3.471, 7.739, 22.788], [3.474, 4.238, 22.793], [9.607, 0.66, 19.163], [8.571, 9.495, 19.52], [7.733, 6.268, 15.847], [0.888, 5.991, 21.685], [6.944, 9.481, 17.647], [5.861, 5.966, 19.534], [6.138, 5.985, 21.69], [7.251, 7.737, 21.403], [4.723, 4.236, 21.208], [9.975, 0.737, 21.206], [0.61, 9.504, 19.537], [10.02, 5.99, 23.158], [1.789, 2.563, 17.813], [6.452, 9.317, 15.655], [7.799, 2.208, 15.759], [2.001, 7.741, 21.397], [2.002, 0.74, 21.4], [5.81, 9.444, 19.401], [6.136, 2.483, 21.692], [7.127, 2.465, 17.743], [0.885, 9.491, 21.686], [0.888, 2.82, 15.698], [4.441, 0.743, 19.048], [10.015, 9.491, 23.161], [0.888, 2.489, 21.688], [2.326, 2.49, 23.217], [8.273, 7.924, 17.631], [8.626, 6.006, 19.276], [8.557, 2.437, 19.238], [8.36, 4.201, 17.494], [4.762, 9.486, 23.159], [8.724, 4.234, 22.789], [4.768, 2.486, 23.165], [4.77, 5.99, 23.164], [7.573, 9.486, 23.224], [2.002, 4.239, 21.402], [0.46, 7.796, 17.461], [9.678, 4.225, 19.093], [9.974, 4.235, 21.203], [1.888, 5.976, 17.941], [0.79, 7.449, 13.952], [9.647, 1.239, 15.87], [5.876, 4.214, 17.529], [3.486, 7.737, 14.823], [10.533, 5.969, 12.503], [1.984, 5.465, 15.136], [0.356, 9.732, 13.067], [4.164, 10.061, 15.397], [9.669, 9.994, 14.898], [0.564, 4.359, 17.675], [8.298, 0.526, 17.549], [6.323, 4.972, 13.996], [5.736, 7.103, 15.16], [3.03, 4.25, 17.51], [7.284, 0.057, 13.843], [9.404, 7.88, 15.672], [8.155, 4.244, 15.028]]}, "run_times": ["melt and quench of 2 cells with the learned potential PET-MAD, 64 runs (161 atoms): 2,178 to 7,550 s each on 4 vCPUs (AMD EPYC, Intel Xeon).", "r²SCAN relaxation, 127 runs (161 atoms): 115 to 838 s each on 16 vCPUs (AMD EPYC, Intel Xeon).", "HSE06 single point, 4 runs (161 atoms): 594 to 730 s each on 16 vCPUs (AMD EPYC)."]}